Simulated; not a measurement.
{"formula": "Gd(OH)2Br", "space_group": "P2_1/m", "property": "Bader charges", "method": {"name": "r²SCAN+rVV10, with Bader's analysis of the density", "program": "our DFT code", "known_error": "In our tests on over 100 crystals, our DFT code's and VASP's mean charges of an element differed by 0.01 e in the median, and by about 0.3 e at most, in perchlorates, where our DFT code's match a calculation with all the electrons."}, "notes": ["A Bader charge is not an oxidation state: in a salt it's usually smaller, and in an alloy it also counts how the atoms share the space.", "Our own script averages the atoms' charges, and gives any maximum of the density on a bond between two like atoms of a non-metal or metalloid to those atoms.", "The remaining notes are on the crystal's structure and ground state.", "The gap in r²SCAN+rVV10 is typically 20 to 30% too narrow, by our tests.", "r²SCAN+rVV10 can choose the wrong magnetic order, or give one to a crystal that really has none."], "caution": "The crystal's structure or ground state is in some doubt; see the notes after the results.", "values": {"mean_charges_e": {"Gd": 2.2, "O": -1.32, "H": 0.58, "Br": -0.73}, "mean_basin_volumes_Å3": {"Gd": 14.7, "O": 13.2, "H": 2.2, "Br": 30.4}}, "structure": {"cell": {"a": 6.173, "b": 3.788, "c": 6.941, "beta": 110.57}, "sites": [["Gd", "2e", 0.2001, 0.25, 0.3816], ["O", "2e", 0.0627, 0.25, 0.6576], ["O", "2e", 0.6039, 0.25, 0.4218], ["H", "2e", 0.1776, 0.25, 0.7951], ["H", "2e", 0.6162, 0.25, 0.2866], ["Br", "2e", 0.7314, 0.25, 0.9375]], "relaxed_in": "r²SCAN+rVV10", "starting_structure": "a calculated one, made by putting other elements into a structure from the Materials Project or the Crystallography Open Database and relaxing it with the learned potential PET-OMat"}, "ground_state": {"method": "r²SCAN+rVV10", "program": "our DFT code", "energy_above_hull_meV_per_atom": 0, "magnetic_order": "antiferromagnetic"}, "notes_on_the_results": {"notes": ["The remaining notes are on the crystal's structure and ground state.", "The crystal's strongest bonds, judged by their lengths, formed layers before its relaxation, and now form a three-dimensional network."]}, "run_times": {"this_property": ["Our DFT code, r²SCAN+rVV10 single point with Bader charges (24 atoms, 135 k-points, spin-polarised): 57 s on 16 vCPUs (AMD EPYC)."]}}